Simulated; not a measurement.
{"formula": "Hf2TaGa2", "space_group": "P4/mbm", "property": "plasma frequency and Fermi velocity", "method": {"name": "r²SCAN", "program": "The DFT code and BoltzTraP2 26.3.1", "known_error": "In our tests on 28 metals, its plasma frequencies missed the measured ones by 13% in the median and were mostly too high, most of all in the magnets Fe and FeSn, at 1.7 and 2.6 times the measured."}, "notes": ["BoltzTraP2 interpolated the bands from 392 irreducible k-points. The sums over the Fermi surface are at 300 K, without spin–orbit coupling. The plasma frequency is Drude's, unscreened. All electrons are taken to have one mean free path λ, which isn't calculated. Correlations that make electrons heavier are left out.", "These are the figures of the magnetic order that is given, and can change much with that order.", "The remaining notes are on the crystal's structure and ground state.", "The magnetic orders were compared without spin–orbit coupling, which is strong on Ta, and can change which is lowest."], "caution": "The crystal's structure or ground state is in some doubt; see the notes after the results.", "values": {"plasma_frequency_eV": 3.21, "rms_fermi_velocity_1e5_m_per_s": 3.45, "resistivity_times_mean_free_path_1e-16_ohm_m2": 17.3, "lowest_plasma_frequency_eV": 3.11, "highest_plasma_frequency_eV": 3.4, "resistivity_times_mean_free_path_along_best_axis_1e-16_ohm_m2": 15.3, "resistivity_times_mean_free_path_along_worst_axis_1e-16_ohm_m2": 18.5}, "structure": {"cell": {"a": 7.058, "c": 3.648}, "sites": [["Hf", "4g", 0.1774, 0.6774, 0], ["Ta", "2b", 0, 0, 0.5], ["Ga", "4h", 0.3748, 0.8748, 0.5]], "relaxed_in": "r²SCAN", "starting_structure": "a calculated one from the Alexandria database"}, "ground_state": {"method": "r²SCAN", "program": "dft", "energy_above_hull_meV_per_atom": 56, "magnetic_order": "antiferromagnetic", "kind_of_order_is_decided_in_this_method": false}, "notes_on_the_results": {"notes": ["The plasma frequency is 3.11 eV in the ab plane and 3.40 along c, with a root mean square of 3.21. On their own k-mesh, these sums have 0.60 states per eV and atom at the Fermi level.", "The resistivity times λ is 18.5 × 10⁻¹⁶ Ω m² in the ab plane and 15.3 along c, with a harmonic mean of 17.3.", "The remaining notes are on the crystal's structure and ground state.", "The magnetic order is undecided, since the lowest states are too close to rank with confidence. Only some starts reach its moments, and DFT often gives such a metal moments that the real one lacks, so this one's may not be real."]}, "run_times": {"this_property": ["r²SCAN single point with band energies, 7 runs (20 atoms, 250 k-points, spin-polarised): from 1.7 min (bands at 70 k-points) to 6.5 min (bands at 320 k-points) on 16 vCPUs (Intel Xeon), summing to 30 min.", "BoltzTraP2, band interpolation and Boltzmann transport, 4 runs (20 atoms, 26 bands): from 3 s (70 irreducible k-points) to 5 s (392 irreducible k-points) on 4 vCPUs (AMD EPYC), summing to 16 s.", "Together these used 8.0 vCPU-hours."]}}